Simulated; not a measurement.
{"formula": "InAl3N4", "space_group": "Cm", "property": "spontaneous polarisation and its reversal", "method": {"name": "r²SCAN, by the Berry phase along a path from a relaxed non-polar structure, at 0 K", "program": "The DFT code, with our own scripts for that structure, the path, the branch and the barrier", "known_error": "The error of these figures isn't known, since our tests against measurement counted no such run."}, "notes": ["Of six far references that were found, DFT was given only the two that a learned potential, PET-OMat, chose after relaxing each itself. No value here is the potential's.", "The search can miss a real ferroelectric, as in our tests it did NaNO₂, which reverses by turning its groups.", "The remaining notes are on the crystal's structure and ground state.", "The gap in r²SCAN is typically 20 to 30% too narrow, by our tests."], "caution": "Some of these results are doubtful; see the notes after them.", "structure": {"cell": {"a": 11.774, "b": 3.202, "c": 5.575, "beta": 117.84}, "sites": [["In", "2a", 0, 0, 0], ["Al", "2a", 0.2443, 0, 0.5813], ["Al", "2a", 0.4968, 0, 0.5036], ["Al", "2a", 0.7546, 0, 0.0932], ["N", "2a", 0.2037, 0, 0.2049], ["N", "2a", 0.4232, 0, 0.734], ["N", "2a", 0.6861, 0, 0.6944], ["N", "2a", 0.9375, 0, 0.2983]], "relaxed_in": "r²SCAN", "starting_structure": "an ordered model of a disordered alloy, made by putting other elements into a structure from the Materials Project or the Crystallography Open Database and relaxing it with the learned potential PET-OMat"}, "values": {"spontaneous_polarisation_μC_per_cm2": null, "switching_barrier_upper_bound_meV_per_atom": null, "polar_well_depth_upper_bound_meV_per_atom": null, "ideal_switching_field_upper_bound_MV_per_cm": null}, "ground_state": {"method": "r²SCAN", "program": "dft", "energy_above_hull_meV_per_atom": 85, "magnetic_order": "none"}, "notes_on_the_results": {"notes": ["This run failed a check, so its figures are only in these notes, as calculated, and aren't given as values. The route that was found is so long and so high that it says little of the crystal's own polarisation.", "The polarisation came out as 130 μC/cm², along [0.99 0 1]. The polarisation is the change from the reference, a non-polar structure halfway to the reversed crystal, on the one branch that the Berry phase follows over 11 points of a path from there to the crystal, which are interpolated and not relaxed. It is the charge that this route carries, and one that moves other atoms, or turns whole molecules, can give another size or the opposite sign.", "Relaxed with its symmetry held, the reference has space group Cmmm, and came out 266 meV per atom above the crystal.", "With its own axes and origin, it has a = 5.985 Å, b = 8.448 Å and c = 2.978 Å, with In at 2a (0, 0, 0), Al at 2b (0.5, 0, 0), Al at 4f (0.25, 0.25, 0.5), N at 4h (0.272, 0, 0.5) and N at 4i (0, 0.2605, 0).", "From the reference to the crystal, the crystal's sites move along the polarisation by In +0.65, Al1 +0.59, Al2 +0.61, Al3 +0.70, N1 +0.05, N2 −0.15, N3 +0.09 and N4 0.00 Å, measured from the mean of the N atoms. The largest shift in any direction is 0.84 Å, of Al.", "Barrier to reversal: at most 396 meV per atom, at 52% of the way from the crystal to the reference. The points between the two are interpolated and not relaxed, so the hump may be far smaller or absent on a better path, and another route could be easier. Without the hump, the barrier would be the reference's own height.", "Ideal switching field: at most 154 MV/cm, from the path's steepest slope of the energy against the polarisation, with the whole crystal turning over at once. Real crystals switch at far lower fields, by moving the walls between domains, if they don't break down first.", "The path has a gap at every point that was calculated, and the reference's is 3.82 eV.", "The search found only far references, which take a large shear, or a shift of over 1.2 Å for some atom or 0.56 Å as a root mean square. A real crystal may well not switch by so long a route.", "A path with a barrier of over 300 meV per atom doesn't show that a field could reverse the crystal."]}, "run_times": {"this_property": ["The learned potential PET-OMat, screening of polarisation-switching paths (8 atoms, 6 paths): 25 s on 4 vCPUs (Intel Xeon).", "r²SCAN relaxation, 4 runs (8 atoms): from 5 s (120 k-points, 4 steps) to 19 s (96 k-points, 16 steps) on 4 vCPUs (AMD EPYC), summing to 46 s.", "r²SCAN single point, 2 runs (8 atoms, 540 k-points): 6 to 8 s each on 4 vCPUs (AMD EPYC).", "r²SCAN single point with band energies, 2 runs (8 atoms, 120 k-points): 5 s (bands at 27 k-points) and 7 s (bands at 143 k-points) on 4 vCPUs (AMD EPYC).", "r²SCAN single point with Berry-phase polarisation, 8 runs (8 atoms, 500 k-points): 13 to 39 s each on 4 vCPUs (AMD EPYC), summing to 4.3 min.", "r²SCAN single point with Berry-phase polarisation, 3 runs (8 atoms, 500 k-points): 14 to 16 s each on 16 vCPUs (AMD EPYC), summing to 45 s.", "Together these used 36 vCPU-minutes."]}}